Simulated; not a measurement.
{"formula": "CuAl2O4", "space_group": "Fd-3m", "property": "magnetic ordering temperature, exchange couplings and magnons", "method": {"name": "r²SCAN linear response, with a classical Monte Carlo", "program": "The DFT code and UppASD 6.0.2"}, "notes": ["These values belong to the calculated collinear order, which may well not be the real one, and another order would have others.", "The spins are turned slightly, with all the electrons free to relax, and the energy is mapped on E = −Σ J e·e over pairs of unit vectors, so a positive J favours parallel spins.", "The model leaves out anisotropy, which can hold a collinear order against a small gain.", "The Curie–Weiss temperature is much rougher than an ordering temperature, and can have the wrong sign where couplings compete.", "A coupling's neighbours are the number of such pairs that an atom of its first site has, on average.", "The remaining notes are on the crystal's structure and ground state.", "A real form can lie above another if it is made at high pressure or temperature. DFT can also misrank two forms, as r²SCAN puts rutile above anatase, and hcp Co above bcc.", "Without a U, r²SCAN can turn an insulating oxide or halide with moments into a metal.", "r²SCAN can give a metal moments that are too large, or that the real one lacks, and can choose the wrong order."], "caution": "Some of these results are doubtful; see the notes after them.", "structure": {"origin_choice": 2, "cell": {"a": 8.081}, "sites": [["Cu", "8a", 0.125, 0.125, 0.125], ["Al", "16d", 0.5, 0.5, 0.5], ["O", "32e", 0.2643, 0.2643, 0.2643]], "relaxed_in": "r²SCAN", "starting_structure": "a calculated one from the Materials Project"}, "values": {"neel_temperature_K": null, "mean_field_temperature_K": null, "curie_weiss_temperature_K": -6.5, "model_keeps_the_order": false, "magnon_bandwidth_meV": null, "mean_spins_with_what_they_induce_μB": {"Cu": 0.99}, "chief_couplings": [{"pair": "Cu–Cu", "distance_Å": 3.5, "neighbours": 1, "spins": "opposed", "J_meV": -3.39}, {"pair": "Cu–Cu", "distance_Å": 3.5, "neighbours": 3, "spins": "opposed", "J_meV": 0.13}, {"pair": "Cu–Cu", "distance_Å": 5.71, "neighbours": 6, "spins": "parallel", "J_meV": 0.07}, {"pair": "Cu–Cu", "distance_Å": 5.71, "neighbours": 6, "spins": "parallel", "J_meV": 0.02}, {"pair": "Cu–Cu", "distance_Å": 6.7, "neighbours": 3, "spins": "opposed", "J_meV": 0.07}, {"pair": "Cu–Cu", "distance_Å": 6.7, "neighbours": 9, "spins": "opposed", "J_meV": 0.03}]}, "ground_state": {"method": "r²SCAN", "program": "dft", "energy_above_hull_meV_per_atom": 74, "magnetic_order": "antiferromagnetic", "kind_of_order_is_decided_in_this_method": false}, "notes_on_the_results": {"notes": ["In this calculation it is an insulator, with a gap of 0.14 eV. That is judged on a k-mesh, between whose points so narrow a gap may close. The moment on O (0.13 μB) counts as induced, and not as a spin. Induced moments are by Hirshfeld's partitioning.", "All of one atom's couplings add up to: Cu +3.21 meV. In such a sum each counts as positive where it favours this order. The model fades them out between 7 and 14 Å, and each sum is of the faded ones, though the chief couplings are given whole. Pairs that the crystal's symmetry relates have different couplings in this order, which no Heisenberg model on a rigid lattice would give. One cause may be that the order strains the cell, so that the pairs' lengths differ from those listed by up to 0.08 Å. The couplings are therefore averaged, and then add up to: Cu +3.21 meV. In the model, parallel spins lie 2.4 meV per spin above this order, with the structure held.", "In the model this order is stable against every small turn, so no spiral, canting or other order lies lower. That is for the averaged couplings. With those that were calculated, a small turn lowers this order's energy markedly, so a canted state or another order may lie lower.", "In a classical Monte Carlo (UppASD) it orders at 8.2 K, against 12 K in mean field.", "Magnons, by UppASD's linear spin-wave theory without anisotropy: their band is 7.0 meV wide, and long waves travel at 1.9 km/s.", "Since the couplings that were calculated leave this order far from stable, neither its ordering temperatures nor its magnons count as values.", "The response is on a k-mesh of 729 points, with a smearing of 0.1 eV. The DFT code warned that this smearing is too wide for a gap on that mesh, so the couplings may be far from those at 0 K.", "The remaining notes are on the crystal's structure and ground state.", "Another structure of this formula, one from the Materials Project in space group Cm, lies 8 meV per atom below the crystal.", "The magnetic order is undecided, since the lowest states are too close to rank with confidence.", "A distortion to a lower symmetry strains the crystal by up to 1.9% and shifts atoms by up to 0.05 Å, which is averaged out in the structure that is given."]}, "run_times": {"this_property": ["r²SCAN single point (14 atoms, 5×5×5 k-mesh, spin-polarised, light settings): 12 s on 4 vCPUs (AMD EPYC).", "r²SCAN single point with exchange couplings (14 atoms, 9×9×9 k-mesh, spin-polarised): 11 min on 8 vCPUs (Intel Xeon).", "UppASD, classical Heisenberg Monte Carlo temperature scan with the model's ground state and spin waves (2 spins and 160 couplings per cell, supercells of some thousands of spins): 2.0 min on 2 vCPUs (AMD EPYC).", "Together these used 93 vCPU-minutes."]}}